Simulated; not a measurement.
{"formula": "Cs6H5I", "space_group": "C2/m", "property": "band gap", "method": {"name": "HSE06, without phonons or spin–orbit coupling, but for the values that name the coupling", "program": "dft", "known_error": "In our tests on 150 semiconductors to which it gave 1 to 4 eV, HSE06 missed the measured gap by 0.3 eV on average, and was up to about 1 eV too narrow in ionic ones."}, "notes": ["The change that spin–orbit coupling makes to the gap is from HSE06 made self-consistent with it.", "Coordinates of k are in the reciprocal axes of the conventional cell."], "values": {"band_gap_eV": 3.91, "gap_type": "indirect, but nearly direct", "valence_top_at": "Γ", "conduction_bottom_at": "zone-boundary point k = (0, 1, 0)", "least_direct_gap_eV": 3.93, "least_direct_gap_at": "zone-boundary point k = (0, 1, 0)", "band_gap_with_spin_orbit_eV": 3.9, "least_direct_gap_with_spin_orbit_eV": 3.92}, "structure": {"cell": {"a": 8.15, "b": 13.991, "c": 8.073, "beta": 110.01}, "sites": [["Cs", "4i", 0.2296, 0, 0.7837], ["Cs", "8j", 0.2168, 0.1878, 0.2405], ["H", "2a", 0, 0, 0], ["H", "4g", 0, 0.341, 0], ["H", "4h", 0, 0.1704, 0.5], ["I", "2d", 0, 0.5, 0.5]], "relaxed_in": "r²SCAN+rVV10", "starting_structure": "a calculated one from the Alexandria database"}, "ground_state": {"method": "r²SCAN+rVV10", "program": "dft", "energy_above_hull_meV_per_atom": 49, "band_gap_eV": 3.25, "band_gap_with_spin_orbit_eV": 3.25, "magnetic_order": "none"}, "run_times": {"this_property": ["HSE06 single point with band energies (12 atoms, 18 k-points, bands at 6 k-points): 13 s on 16 vCPUs (Intel Xeon).", "HSE06 single point (12 atoms, 8 k-points): 15 s on 16 vCPUs (Intel Xeon).", "HSE06+SOC single point (12 atoms, 8 k-points): 57 s on 16 vCPUs (Intel Xeon).", "Together these used 23 vCPU-minutes."]}}